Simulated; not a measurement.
{"formula": "Nb4GaC2", "space_group": "R-3m", "property": "orbital make-up of the electronic states", "method": {"name": "r²SCAN, with Löwdin's projections of the states", "program": "our DFT code", "known_error": "In our tests on 61 crystals, our DFT code and VASP agreed within 0.05 eV on a centre and 1 point on a share nine times in ten, but another choice of orbitals often changes a share by 10 to 60% of itself, and typically moves a centre by 0.1 eV, or by 0.3 for an early metal's d and 0.7 for a metal's p."}, "notes": ["Our DFT code projects the states on free atoms' orbitals, made orthogonal by Löwdin's method, and our own script averages over energy, so counts and shares are approximate.", "A shell's centre is the mean energy of the middle 80% of its filled states, over all its element's atoms, and its marks are the means around their 10% and 90% points. Its count includes its share of the bonds, so a formally empty shell has one too.", "Energies are from the Fermi level, and states are counted down to −17 eV. A shell may have gaps between its marks, so its centre is a mean and needn't be a level. Weight in a distant band can pull a mark far out, and the centre too.", "Densities of states are of both spins, and are converged to about 5%, except beside narrow peaks and in dips. Those at the Fermi level are averaged over about 0.1 eV, so beside a steep edge they take in its tail.", "The rest of the states lies in shells that aren't named, such as most elements' outer s, or in no orbital, as between the atoms. Most metals' empty p shells aren't projected on, so their neighbours' counts and shares take in part of that weight."], "structure": {"cell": {"a": 3.139, "c": 35.344}, "sites": [["Nb", "6c", 0, 0, 0.1311], ["Nb", "6c", 0, 0, 0.2715], ["Ga", "3a", 0, 0, 0], ["C", "6c", 0, 0, 0.4301]], "relaxed_in": "r²SCAN", "starting_structure": "a calculated one from the Alexandria database"}, "values": {"filled_shells": {"Nb 4d": {"electrons_per_atom": 4.0, "centre_eV": -3.04, "lower_mark_eV": null, "upper_mark_eV": -0.7}, "Ga 4s": {"electrons_per_atom": 1.1, "centre_eV": -6.69, "lower_mark_eV": -9.1, "upper_mark_eV": -3.7}, "Ga 4p": {"electrons_per_atom": 2.1, "centre_eV": -3.13, "lower_mark_eV": null, "upper_mark_eV": -1.2}, "C 2p": {"electrons_per_atom": 3.1, "centre_eV": -4.67, "lower_mark_eV": -5.9, "upper_mark_eV": -3.1}}, "states_at_the_fermi_level_per_eV_per_atom": 0.44, "mean_states_per_eV_per_atom_in_ranges_from_the_fermi_level": {"−1.5 to 0 eV": 0.5, "−0.3 to 0 eV": 0.37, "0 to 0.3 eV": 0.43, "0 to 1.5 eV": 0.57}, "shares_at_the_fermi_level_percent": {"Nb 4d": 88, "Ga 4p": 5, "C 2p": 4, "the rest": 3}, "states_at_the_fermi_level_per_eV_per_atom_of_its_element": {"Nb 4d": 0.67, "Ga 4s": 0.014, "Ga 4p": 0.15, "C 2p": 0.054}}, "ground_state": {"method": "r²SCAN", "program": "our DFT code", "energy_above_hull_meV_per_atom": 71, "magnetic_order": "none"}, "notes_on_the_results": {"notes": ["Part of Nb 4d lies far down, among the s bands, which pull its lower mark down to −7.5 eV, so that isn't given as a value.", "Part of Ga 4p lies far down, among the s bands, which pull its lower mark down to −7.5 eV, so that isn't given as a value.", "Within 1.5 eV of the Fermi level the density of states, per eV and atom and averaged over about 0.1 eV, is highest (0.85) at the lower end of that range. Within 1.5 eV of the Fermi level it is lowest (0.31) at −0.30 eV."]}, "run_times": {"this_property": ["Our DFT code, r²SCAN single point with density of states (7 atoms, 13×13×13 k-mesh, 24×24×24 k-mesh for the density of states): 32 s on 16 vCPUs (AMD EPYC)."]}}